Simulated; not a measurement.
{"step": "(CH3)2NNH2* → CH3N(CH2)NH2* + H*", "covered_by": "CO*, 10 in the cell, or 9.9 a nm²", "face": "Rh(111)", "about": "Part of a network of reactions for the thermal atomic layer deposition of Rh on itself. The slab was cut from the crystal at rev-vdW-DF2's lattice (a = 3.811 Å), and is 6.6 Å thick, with its lowest 50% of atoms held. In rev-vdW-DF2's tests of this slab with Cl, CO and an adatom, a finer k-mesh than the energies' moved an energy of adsorption by up to 0.01 eV (0.6%), a wider cell (where the site was the same) by 0.04 eV (2.1%), and more held layers by 0.06 eV (3.0%), where the percentages are of those energies' mean size. The clean slab has no moment in rev-vdW-DF2, but r²SCAN+rVV10 has a magnetic state that is 3 meV an atom lower, which isn't used.", "method": "Plane-wave PAW DFT in our DFT code. rev-vdW-DF2 made the structures and vibrations, from starts that learned potentials proposed, and r²SCAN+rVV10, optB88-vdW and RPBE are single points on those structures. optB88-vdW is close kin to rev-vdW-DF2, so their agreement shows little. RPBE has no dispersion, so it binds large fragments too weakly, to the slab and to each other. A star marks what is adsorbed. Energies are electronic, with no zero-point energy unless they say so. PET-MAD ran with D3 dispersion. The slab is Rh64, with its lowest 32 atoms held, in a cell of 1.01 nm² by 25 Å, with a dipole correction. Its k-mesh is 2×2 shifted for structures and 3×3 shifted for energies, which are extrapolated from a Gaussian smearing of 0.2 eV. Each energy had a search for lower electronic states. rev-vdW-DF2's also tested for a magnet, and the other methods have spin only where it found one. In a bond or a structure the slab's atoms are marked (s) and the layer's (l), and z is from the slab's highest atom under the layer alone. Atoms count as bonded within 1.22 times the sum of their covalent radii plus 0.1 Å, and hollows of different stacking aren't told apart. Wavenumbers are with the slab held still, so by the reduced mass the stretch of a bond to one of its atoms is too low, by up to about half where that atom is much the lighter. The layer is held still too, so the stretch of a heavy atom's bond to one of its light atoms can be several times too low. The layer's copies are spectators, and whatever the equation names is added to them. Every structure has that same count, which stay whole on the slab but are arranged anew, and its energy is taken against the layer alone, as its own search arranged it, which needn't be the lowest way. What is added can squeeze the spectators into the rest of a small cell, which can cost more than on a wide face at this coverage. Only a metal atom that is added, bare or in a complex, may bond to spectators, and not if one of its ligands is their like. Any other bond to one counts as another species, and so as another step. Whether such a layer would form, or last at a process's temperature, isn't tested here. Each reactant and product is at its lowest found, in a cell of its own with the whole layer.", "the_layer_alone_in_rev-vdW-DF2": {"copies_by_their_bonds": {"C to 3 Rh": 6, "C to 2 Rh": 2, "C to 1 Rh": 2}}, "search": "The learned potential PET-MAD began 18 scans and 40 guesses with the bonds half made, tried tops in 64 further arrangements of the spectators, and refined the lowest. DFT tried 3 of its lowest paths, and a lower one may exist. Moves between sites, of the spectators too, are taken to be faster than the step.", "known_errors": ["Against 15 barriers of small molecules on Ru, Rh, Ir and NiAl, derived from measurements (three are those of functionals that match molecular beams, one of them RPBE), the mean absolute error was 0.41 eV (46% of the mean size) in rev-vdW-DF2, 0.50 (55%) in r²SCAN+rVV10, 0.35 (39%) in optB88-vdW and 0.16 (18%) in RPBE. On average rev-vdW-DF2 put the 7 from the gas 0.56 eV (77%) too low, the 5 splittings on the surface 0.29 eV (31%) too low and the 3 recombinations 0.28 eV (22%) too high. In rev-vdW-DF2, 29 differences between them of over 0.2 eV (0.87 on average) were 58% off, and 86% had the right sign. So rev-vdW-DF2 missed our pass mark (0.2 eV and 25%, with differences under 50% off and 85% right in sign). RPBE met it. Trends between faces are barely tested. No measured case had a halogen, a precursor or a large ligand, or was on Mo or a silicide.", "That check is of clean faces. Among spectators only two values were checked, water's binding among O on Ru and CO's barrier to burning among O on Rh (with 0.44 of a layer, against the measured 0.5), and the mean absolute error was 0.18 eV (20% of the mean size) in rev-vdW-DF2, 0.33 (37%) in r²SCAN+rVV10, 0.18 (21%) in optB88-vdW and 0.27 (30%) in RPBE. These are too few for a pass.", "A lower arrangement may exist. A fragment that is no step's reactant has seldom had such a start.", "Of 161 random states and tops on covered faces, a search twice as long from another seed found one lower by over 0.1 eV for 29 (18%), by 1.12 eV at most, and only a higher one for 25. It found one for 1 of the 2 that had none.", "In 14 random cases with no spin in the narrower cells, VASP's r²SCAN+rVV10 gave the saddles' heights over their two ends within 0.008 eV of this program's on average (1.0% of their mean size), and 0.04 eV at worst."], "outcome": "The top is a saddle that was converged on DFT's forces, with a negative curvature along its mode. DFT relaxations from its two sides gave the structures before and after it. Those could stop at 0.05 eV/Å, so either may be a shelf and no true minimum.", "top_above_the_reactants_eV": {"covered": {"rev-vdW-DF2": 0.74, "r²SCAN+rVV10": 0.85, "optB88-vdW": 0.82, "RPBE": 0.75, "range": "0.11 eV, 14% of their mean size (0.11 eV without RPBE)"}, "clean": {"rev-vdW-DF2": 0.7, "r²SCAN+rVV10": 0.67, "optB88-vdW": 0.81, "RPBE": 0.85}}, "top_above_the_free_molecule_eV": {"covered": {"rev-vdW-DF2": -1.01, "r²SCAN+rVV10": -1.29, "optB88-vdW": -0.84, "RPBE": 1.46, "range": "2.75 eV, 239% of their mean size (0.45 eV without RPBE)", "signs": "differ, but only by RPBE's"}, "clean": {"rev-vdW-DF2": -1.01, "r²SCAN+rVV10": -1.32, "optB88-vdW": -0.92, "RPBE": 0.49}}, "rise_of_the_top_from_the_clean_face_eV": {"rev-vdW-DF2": -0.01, "r²SCAN+rVV10": 0.02, "optB88-vdW": 0.08, "RPBE": 0.97, "range": "0.98 eV, 363% of their mean size (0.09 eV without RPBE)", "signs": "too near zero to tell"}, "rates": {"about": "By transition-state theory, at kT/h over the highest in free energy of the top and the two sides, with no tunnelling, diffusion or count of equivalent paths. Where two fragments meet, a constant is per site, and is to be multiplied by both coverages. The adsorbate's atoms vibrate harmonically on a rigid slab, with imaginary modes and those under 50 cm⁻¹ raised to that, which understates the entropy of what is loosely bound. They leave out the layer's own vibrations and the entropy of its arrangements. The products apart have no energy here, so no rise to them is counted.", "°C": [200, 300, 400], "forward": {"rev-vdW-DF2_zero_point_change_to_the_top_eV": -0.23, "rev-vdW-DF2_prefactor_over_the_top_at_300_°C_per_s": "5.0e+13", "log10_rate_constant_per_s": {"rev-vdW-DF2": [8.1, 9.2, 9.9], "r²SCAN+rVV10": [6.9, 8.2, 9.1], "optB88-vdW": [7.2, 8.5, 9.3], "RPBE": [8.0, 9.1, 9.9], "range": [1.2, 1.0, 0.8], "range_without_RPBE": [1.2, 1.0, 0.8]}}, "from_the_gas": {"about": "Of an ideal gas that is trapped at every collision, and then either leaves or takes this step, on 15 sites a nm². It assumes a free way to where the path begins, which may be a ready hole in the layer, so the real chance may be orders of magnitude lower.", "collisions_per_site_and_s_at_10_Pa": [10000.0, 9500.0, 8700.0], "log10_chance_per_collision_if_the_way_in_is_free": {"rev-vdW-DF2": [0.0, 0.0, 0.0], "r²SCAN+rVV10": [0.0, 0.0, 0.0], "optB88-vdW": [0.0, 0.0, 0.0], "RPBE": [-20.2, -17.5, -15.6], "range": [20.2, 17.5, 15.6], "range_without_RPBE": [0.0, 0.0, 0.0]}}}, "in_rev-vdW-DF2": {"apart": {"(CH3)2NNH2*": "N to 1 Rh (×2)", "H*": "H to 3 Rh"}, "along_the_path": {"before": {"eV_against_the_top_on_the_structures_mesh": -0.59, "parting_C6–H8_Å": 1.13, "bonded": "N to 1 Rh"}, "top": {"eV_against_the_top_on_the_structures_mesh": 0.0, "parting_C6–H8_Å": 1.72, "bonded": "H to 1 Rh; N to 1 Rh"}, "after": {"eV_against_the_top_on_the_structures_mesh": -0.21, "parting_C6–H8_Å": 2.73, "bonded": "H to 3 Rh; N to 1 Rh"}}, "at_the_top": {"bonds_to_the_slab_Å": {"H8–Rh(s)": [1.7], "N10–Rh(s)": [2.3]}, "own_bonds_Å": {"C1–N5": 1.45, "N5–C6": 1.34, "N5–N10": 1.41}, "bader_charge_e": 0.68, "bader_charges_e": {"C1": 0.33, "N5": -0.78, "C6": 0.45, "N10": -0.66}, "work_function_eV": {"the_layer_alone": 7.07, "with_it": 6.04}, "wavenumbers_cm-1": "798i 98 131 142 161 176 240 269 404 451 474 568 656 743 853 967 999 1063 1091 1186 1221 1318 1376 1401 1417 1434 1472 1531 1600 2833 3029 3064 3090 3156 3183 3237", "to_the_nearest_spectators_Å": ["H12–O(l) 1.88", "H11–O(l) 1.96", "H9–O(l) 2.08"], "structure_Å": "C1 0.00 0.00 3.18; H2 -0.75 -0.52 3.79; H3 -0.47 0.31 2.22; H4 0.38 0.89 3.69; N5 1.08 -0.91 2.87; C6 0.82 -2.19 2.58; H7 -0.07 -2.61 3.05; H8 -0.06 -1.98 1.12; H9 1.66 -2.85 2.42; N10 2.19 -0.33 2.22; H11 2.30 0.63 2.58; H12 3.05 -0.86 2.49; Rh(s) 0.91 -2.51 -0.18; Rh(s) 2.20 -0.23 -0.08; O(l) 4.78 -1.59 2.50; O(l) 2.29 2.60 2.51; O(l) 3.39 -4.02 2.50"}}, "notes": ["In RPBE the reactant lies above the free molecule at this structure, so barriers and rates from that state mean little there."], "doubts": ["The barrier to getting through the layer from the gas has no estimate here, and may be what limits this step."], "run_times": ["a search for a fragment's layers with the learned potential PET-MAD (104 atoms): 1,546 s on 16 vCPUs (AMD EPYC).", "anneals by molecular dynamics, and relaxations with a learned potential, and not DFT (84 atoms): 80 s on one shared H100.", "relaxations with a learned potential, and not DFT (84 atoms): 2 s on one shared H100.", "rev-vdW-DF2 relaxation of a slab in our DFT code, 5 runs (84 atoms): 51 to 509 s each on 16 vCPUs (AMD EPYC, Intel Xeon).", "rev-vdW-DF2 single point on a slab in our DFT code, with a search for lower electronic states, 3 runs (84 to 96 atoms): 80 to 304 s each on 16 vCPUs (AMD EPYC, Intel Xeon).", "a search for a fragment's poses with the learned potential PET-MAD (76 atoms): 372 s on 16 vCPUs (AMD EPYC).", "a search for a step's saddles with the learned potential PET-MAD, 2 runs (76 to 96 atoms): 1,095 to 1,349 s each on 16 vCPUs (AMD EPYC).", "a search for a fragment's poses among spectators with the learned potential PET-MAD (96 atoms): 359 s on 16 vCPUs (Intel Xeon).", "rev-vdW-DF2 search for a saddle and its ends in our DFT code, with the learned potential PET-MAD choosing the steps (96 atoms): 786 s on 16 vCPUs (AMD EPYC).", "r²SCAN+rVV10 single point on a slab in our DFT code, with a search for lower electronic states, 2 runs (84 to 96 atoms): 171 to 209 s each on 16 vCPUs (AMD EPYC).", "optB88-vdW single point on a slab in our DFT code, with a search for lower electronic states, 2 runs (84 to 96 atoms): 48 to 53 s each on 16 vCPUs (AMD EPYC).", "RPBE single point on a slab in our DFT code, with a search for lower electronic states, 2 runs (84 to 96 atoms): 43 to 64 s each on 16 vCPUs (AMD EPYC).", "rev-vdW-DF2 force constants of an adsorbate by finite differences in our DFT code, 2 runs (96 atoms): 503 to 1,210 s each on 16 vCPUs (AMD EPYC, Intel Xeon)."]}